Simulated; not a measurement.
{"formula": "CaCuSbTe3", "space_group": "P2_1/m", "property": "electric field gradients and quadrupole couplings", "method": {"name": "r²SCAN+rVV10", "program": "dft", "known_error": "In our tests on 74 crystals, 83 quadrupole couplings of various elements lay typically 10% from the measured ones, and within 25% four times in five, though small ones can be far off."}, "notes": ["The gradients are for atoms at rest. Vzz is the tensor's principal value of largest size. A coupling is the size of eQVzz/h, for the isotope's tabulated quadrupole moment Q (Stone, IAEA, INDC(NDS)-0833, 2021). A site's number counts its element's sites in the structure's order.", "Spin–orbit coupling is left out, which can move the gradients at and beside Sb and Te. In our tests it moved some heavy elements' by next to nothing, and Bi's in Bi₂Se₃ by over half.", "The remaining notes are on the crystal's structure and ground state.", "r²SCAN+rVV10 puts Cu's and Ag's filled d levels too high, so such a compound's gap is typically 0.6 to 1.1 eV too narrow, and can close.", "With spin–orbit coupling a gap in r²SCAN+rVV10 is usually too narrow, so it needn't be nearer the real one than the gap without."], "caution": "Some of these results are doubtful; see the notes after them.", "values": {"sites": {"Ca": {"Vzz_1e21_V_per_m2": 0.82, "asymmetry": 0.15, "isotope": "43Ca", "quadrupole_coupling_size_MHz": 0.806, "highest_NQR_line_MHz": 0.172}, "Cu": {"Vzz_1e21_V_per_m2": 2.52, "asymmetry": 0.24, "Vzz_axis": "along c (towards a neighbouring Te)", "isotope": "63Cu", "quadrupole_coupling_size_MHz": 13.4, "highest_NQR_line_MHz": 6.75}, "Sb": {"Vzz_1e21_V_per_m2": -6.46, "asymmetry": 0.64, "isotope": "121Sb", "quadrupole_coupling_size_MHz": 84.8, "highest_NQR_line_MHz": 23.8}, "Te1": {"Vzz_1e21_V_per_m2": -15.9, "asymmetry": 0.14}, "Te2": {"Vzz_1e21_V_per_m2": 6.38, "asymmetry": 0.47}, "Te3": {"Vzz_1e21_V_per_m2": 8.32, "asymmetry": 0.81}}}, "structure": {"cell": {"a": 8.923, "b": 4.24, "c": 9.365, "beta": 101.36}, "sites": [["Ca", "2e", 0.1675, 0.25, 0.2549], ["Cu", "2e", 0.0651, 0.25, 0.5672], ["Sb", "2e", 0.6629, 0.25, 0.1514], ["Te", "2e", 0.1024, 0.25, 0.8707], ["Te", "2e", 0.5799, 0.25, 0.8247], ["Te", "2e", 0.7686, 0.25, 0.4845]], "relaxed_in": "r²SCAN+rVV10", "starting_structure": "a calculated one from the Alexandria database"}, "ground_state": {"method": "r²SCAN+rVV10", "program": "dft", "energy_above_hull_meV_per_atom": 82, "magnetic_order": "none"}, "notes_on_the_results": {"notes": ["By Löwdin's projections, Cu's d orbitals hold 9.84 electrons, and dxy + dx²−y² − (dxz + dyz)/2 − dz² is −0.01, with z along the axis of Vzz. These counts move charge from anions to cations, so they compare only between sites with like neighbours, and to about 0.03 electron. A positive imbalance makes Vzz more positive, but uneven p orbitals, which aren't counted, often outweigh it.", "Where the asymmetry is near 1, Vzz's sign and axis say little."]}, "run_times": {"this_property": ["r²SCAN+rVV10 single point with electric field gradients (12 atoms, 120 k-points): 14 s on 16 vCPUs (AMD EPYC).", "r²SCAN+rVV10 single point (12 atoms, 120 k-points): 19 s on 16 vCPUs (AMD EPYC).", "Together these used 8.8 vCPU-minutes."]}}